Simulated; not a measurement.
{"step": "cyclo[CH2CH2CH2CH2CH2]* → cyclo[CH2CH2CH2CH2CH]* + H*", "face": "Mo₃Si(110)", "about": "Part of a network of reactions for the thermal atomic layer deposition of Mo3Si on itself. The slab was cut from the crystal at rev-vdW-DF2's lattice (a = 4.891 Å), and is 6.7 Å thick, with its lowest 44% of atoms held and Si outermost. In rev-vdW-DF2 it had the lowest surface energy of 15 endings of 5 low-index faces that aren't polar, each in its smallest cell, at chemical potentials midway between those of the film's equilibria with its two neighbouring solids. In rev-vdW-DF2's tests of this slab with Cl, CO and an adatom, a finer k-mesh than the energies' moved an energy of adsorption by up to 0.008 eV (0.5%), a wider cell (where the site was the same) by 0.005 eV (0.3%), and more held layers by 0.05 eV (3.1%), where the percentages are of those energies' mean size.", "method": "Plane-wave PAW DFT in our DFT code. rev-vdW-DF2 made the structures and vibrations, from starts that learned potentials proposed, and r²SCAN+rVV10, optB88-vdW and RPBE are single points on those structures. optB88-vdW is close kin to rev-vdW-DF2, so their agreement shows little, and RPBE has no dispersion, so it binds large fragments too weakly. A star marks what is adsorbed. Each fragment is alone in its cell on a clean face, where a film that grows is crowded and rough. Energies are electronic, with no zero-point energy unless they say so. The slab is Mo48Si24, with its lowest 32 atoms held, in a cell of 1.35 nm² by 25 Å, with a dipole correction. Its k-mesh is 2×2 shifted for structures and 3×3 shifted for energies, which are extrapolated from a Gaussian smearing of 0.2 eV. Each energy had a search for lower electronic states. rev-vdW-DF2's also tested for a magnet, and the other methods have spin only where it found one. Wavenumbers are with the slab held still, so by the reduced mass the stretch of a bond to one of its atoms is too low, by up to about half where that atom is much the lighter. Reactants and products are each at their lowest found, and apart, from runs that aren't among those timed here. Free molecules and solids were relaxed in rev-vdW-DF2 too, in cells and meshes of their own, and each method has one cutoff for them and the slab. Atoms count as bonded within 1.22 times the sum of their covalent radii plus 0.1 Å, and hollows of different stacking aren't told apart.", "search": "The learned potential PET-MAD began 18 scans and 40 guesses with the bonds half made, and refined the lowest, which it also tried at 24 other places. Another learned potential climbed from 32 copies of the lowest tops. DFT tried 3 of the lowest paths, and a lower one may exist. Moves between sites and conformers are taken to be faster than the step. One calculator jumped between all these structures, which is the likely cause of any warning on its trajectory's energy.", "known_errors": ["Against 15 barriers of small molecules on Ru, Rh, Ir and NiAl, derived from measurements (three are those of functionals that match molecular beams, one of them RPBE), the mean absolute error was 0.41 eV (46% of the mean size) in rev-vdW-DF2, 0.50 (55%) in r²SCAN+rVV10, 0.35 (39%) in optB88-vdW and 0.16 (18%) in RPBE. On average rev-vdW-DF2 put the 7 from the gas 0.56 eV (77%) too low, the 5 splittings on the surface 0.29 eV (31%) too low and the 3 recombinations 0.28 eV (22%) too high. In rev-vdW-DF2, 29 differences between them of over 0.2 eV (0.87 on average) were 58% off, and 86% had the right sign. So rev-vdW-DF2 missed our pass mark (0.2 eV and 25%, with differences under 50% off and 85% right in sign). RPBE met it. Trends between faces are barely tested. No measured case had a halogen, a precursor or a large ligand, or was on Mo or a silicide.", "A random 162 steps were searched again on PET-MAD alone, about three times as hard and from another seed. In rev-vdW-DF2 its top was over 0.1 eV lower (about 14% of a typical barrier) in 24, and that much higher in 11. Only 10 of the lower ones were converged saddles that lead to the products, and those were at most 0.5 eV lower.", "As a test of the program alone, VASP made r²SCAN+rVV10 single points on the same structures for 1099 steps of smaller fragments without spin. Its barriers differed from our DFT code's by a mean 0.004 eV (0.6% of their mean size), and by at most 0.03."], "outcome": "The top is a saddle that was converged on DFT's forces, with a negative curvature along its mode. DFT relaxations from its two sides gave the structures before and after it. Those could stop at 0.05 eV/Å, so either may be a shelf and no true minimum.", "top_above_the_reactants_eV": {"rev-vdW-DF2": 1.06, "r²SCAN+rVV10": 1.13, "optB88-vdW": 1.12, "RPBE": 1.29, "range": "0.23 eV, 20% of their mean size (0.07 eV without RPBE)"}, "top_above_the_free_molecule_eV": {"rev-vdW-DF2": 0.58, "r²SCAN+rVV10": 0.61, "optB88-vdW": 0.55, "RPBE": 1.54, "range": "0.99 eV, 121% of their mean size (0.06 eV without RPBE)", "signs": "agree"}, "reaction_energy_eV": {"rev-vdW-DF2": 0.12, "r²SCAN+rVV10": 0.1, "optB88-vdW": 0.22, "RPBE": 0.53, "range": "0.43 eV, 177% of their mean size (0.12 eV without RPBE)", "signs": "agree"}, "rates": {"about": "By transition-state theory, at kT/h over the highest in free energy of the top and the two sides, with no tunnelling, diffusion or count of equivalent paths. Where two fragments meet, a constant is per site, and is to be multiplied by both coverages. The adsorbate's atoms vibrate harmonically on a rigid slab, with imaginary modes and those under 50 cm⁻¹ raised to that, which understates the entropy of what is loosely bound.", "°C": [200, 300, 400], "forward": {"rev-vdW-DF2_zero_point_change_to_the_top_eV": -0.11, "rev-vdW-DF2_prefactor_over_the_top_at_300_°C_per_s": "2.1e+11", "log10_rate_constant_per_s": {"rev-vdW-DF2": [1.2, 3.0, 4.2], "r²SCAN+rVV10": [0.5, 2.4, 3.7], "optB88-vdW": [0.6, 2.5, 3.8], "RPBE": [-1.2, 1.0, 2.5], "range": [2.4, 2.0, 1.7], "range_without_RPBE": [0.7, 0.6, 0.5]}}, "backward": {"rev-vdW-DF2_zero_point_change_to_the_top_eV": 0.0, "rev-vdW-DF2_prefactor_over_the_top_at_300_°C_per_s": "1.1e+13", "log10_rate_constant_per_s": {"rev-vdW-DF2": [3.0, 4.7, 6.0], "r²SCAN+rVV10": [2.0, 4.0, 5.4], "optB88-vdW": [3.4, 5.1, 6.3], "RPBE": [4.8, 6.3, 7.3], "range": [2.8, 2.3, 1.9], "range_without_RPBE": [1.4, 1.1, 0.9]}}, "from_the_gas": {"about": "Of an ideal gas that is trapped at every collision, and then either leaves or takes this step, on 15 sites a nm².", "collisions_per_site_and_s_at_10_Pa": [9600.0, 8800.0, 8100.0], "log10_chance_per_collision": {"rev-vdW-DF2": [-10.0, -9.0, -8.3], "r²SCAN+rVV10": [-10.4, -9.3, -8.5], "optB88-vdW": [-9.8, -8.8, -8.1], "RPBE": [-20.2, -17.4, -15.4], "range": [10.4, 8.6, 7.3], "range_without_RPBE": [0.6, 0.5, 0.4]}}}, "in_rev-vdW-DF2": {"apart": {"cyclo[CH2CH2CH2CH2CH2]*": "no bond to the slab", "cyclo[CH2CH2CH2CH2CH]*": "C to 1 Si", "H*": "H to 3 Mo"}, "along_the_path": {"before": {"eV_against_the_top_on_the_structures_mesh": -1.07, "parting_C7–H8_Å": 1.13, "bonded": "no bond to the slab"}, "top": {"eV_against_the_top_on_the_structures_mesh": 0.0, "parting_C7–H8_Å": 1.8, "bonded": "C to 1 Mo; H to 1 Mo and 1 Si"}, "after": {"eV_against_the_top_on_the_structures_mesh": 0.0, "parting_C7–H8_Å": 1.95, "bonded": "C to 1 Mo; H to 1 Mo and 1 Si"}}, "at_the_top": {"bonds_to_the_slab_Å": {"C7–Mo(s)": [2.39], "H8–Si(s)": [1.66], "H8–Mo(s)": [1.82]}, "own_bonds_Å": {"C1–C4": 1.53, "C4–C7": 1.55, "C7–C10": 1.55, "C1–C13": 1.53, "C10–C13": 1.54}, "bader_charge_e": -0.69, "bader_charges_e": {"C1": 0.04, "C4": 0.03, "C7": -0.23, "C10": 0.03, "C13": 0.04}, "work_function_eV": {"clean": 4.7, "with_it": 4.5}, "d_band_centre_of_the_bonded_atoms_when_clean_eV": -0.28, "largest_move_of_a_slab_atom_Å": 0.26, "wavenumbers_cm-1": "46i 48 58 89 148 169 274 349 528 551 607 790 821 837 861 892 901 953 995 1014 1039 1090 1117 1145 1182 1201 1250 1263 1277 1289 1291 1419 1428 1435 1449 1496 2891 2901 2903 2929 2936 2950 2986 2991 2999", "structure_Å": "C1 0.00 0.00 3.76; H2 0.17 -0.59 4.67; H3 0.95 0.00 3.18; C4 -1.14 -0.56 2.90; H5 -0.83 -1.43 2.30; H6 -1.97 -0.91 3.54; C7 -1.64 0.64 2.05; H8 -0.24 0.27 0.97; H9 -2.73 0.71 2.12; C10 -0.97 1.90 2.65; H11 -0.12 2.25 2.03; H12 -1.67 2.74 2.71; C13 -0.43 1.45 4.02; H14 -1.25 1.46 4.77; H15 0.38 2.09 4.40; Mo(s) -1.47 0.60 -0.33; Si(s) 0.95 -0.33 -0.03"}}, "notes": ["In RPBE the reactant lies above the free molecule at this structure, so that method's rates here mean little.", "No barrier was sought between the gas and its adsorbed state."], "run_times": ["a search for a fragment's poses with the learned potential PET-MAD (87 atoms): 571 s on 16 vCPUs (Intel Xeon).", "a search for a step's saddles with the learned potential PET-MAD (87 atoms): 2,001 s on 16 vCPUs (Intel Xeon).", "rev-vdW-DF2 search for a saddle and its ends in our DFT code, with the learned potential PET-MAD choosing the steps (87 atoms): 938 s on 16 vCPUs (Intel Xeon).", "rev-vdW-DF2 relaxation of a slab in our DFT code (72 atoms): 31 s on 16 vCPUs (AMD EPYC).", "rev-vdW-DF2 single point on a slab in our DFT code, with a search for lower electronic states, 3 runs (72 to 87 atoms): 15 to 310 s each on 16 vCPUs (AMD EPYC).", "r²SCAN+rVV10 single point on a slab in our DFT code, with a search for lower electronic states, 2 runs (72 to 87 atoms): 108 to 356 s each on 16 vCPUs (AMD EPYC).", "optB88-vdW single point on a slab in our DFT code, with a search for lower electronic states, 2 runs (72 to 87 atoms): 43 to 84 s each on 16 vCPUs (AMD EPYC, Intel Xeon).", "RPBE single point on a slab in our DFT code, with a search for lower electronic states, 2 runs (72 to 87 atoms): 35 to 46 s each on 16 vCPUs (AMD EPYC).", "searches for saddles and their ends with a learned potential, and not DFT (87 atoms): 33 s on one shared H100.", "rev-vdW-DF2 force constants of an adsorbate by finite differences in our DFT code, 3 runs (87 atoms): 516 to 736 s each on 16 vCPUs (AMD EPYC, Intel Xeon)."]}